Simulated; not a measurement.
{"formula": "Ba6As2NSe", "space_group": "P2_1/c", "property": "relaxed structure and formation energy", "method": {"name": "r²SCAN+rVV10", "program": "dft"}, "notes": ["A learned potential took the relaxation's first steps, and DFT finished it. No distortion of lower symmetry was looked for, except any that an order of spins or orbitals brings, so the crystal may be unstable against one.", "The hull is built from a list of measured and predicted phases of these elements, in the same method. Most of those were relaxed by a learned potential and then loosely by DFT, which in a few left the potential's cell as it was.", "The states at the Fermi level are averaged over about 0.1 eV.", "A label such as Ba1 counts that element's sites, in the structure's order.", "Our list of phases has no other structure of this formula, so none was compared."], "caution": "Some of these results are doubtful; see the notes after them.", "values": {"formation_energy_eV_per_atom": -1.284, "energy_above_hull_meV_per_atom": 73, "cohesive_energy_eV_per_atom": 3.98, "band_gap_eV": 0.0, "states_at_fermi_level_per_eV_per_atom": 0.26, "unenhanced_sommerfeld_coefficient_mJ_per_K2_per_mol_of_atoms": 0.61, "density_g_per_cm3": 5.05, "volume_Å3_per_atom": 35.1, "magnetic_order": "ferromagnetic", "kind_of_order_is_decided_in_this_method": true, "net_moment_μB_per_formula_unit": 0.96, "dimensions_of_bonding": 3, "is_polar": false, "nearest_neighbours_Å": {"Ba–N": 2.74, "Ba–Se": 3.17, "Ba–As": 3.29}, "neighbours": {"Ba1": "1 N at 2.85 Å, 1 Se at 3.19 Å, 3 As (1 at 3.40, 1 at 3.44 and 1 at 3.89 Å) and 2 Ba at 3.85 and 3.86 Å", "Ba2": "1 N at 2.75 Å, 1 Se at 3.27 Å, 3 As (1 at 3.29, 1 at 3.41 and 1 at 4.00 Å) and 3 Ba (1 at 3.84, 1 at 3.85 and 1 at 3.92 Å)", "Ba3": "1 N at 2.74 Å, 1 Se at 3.17 Å and 2 As at 3.31 and 3.35 Å [BaNSeAs₂, with angles of 86 to 138°]", "As": "8 Ba (6 at 3.29 to 3.44 and 2 at 3.89 to 4.00 Å)", "N": "6 Ba (2 at 2.74, 2 at 2.75 and 2 at 2.85 Å)", "Se": "6 Ba (2 at 3.17, 2 at 3.19 and 2 at 3.27 Å)"}, "lowest_mixture_of_other_formulas": [{"formula": "Ba5As3", "space_group": "P6_3/mcm", "share_of_atoms": 0.4, "formation_energy_eV_per_atom": -1.288, "structure_is_from": "the Materials Project"}, {"formula": "Ba3AsN", "space_group": "P6_3/mmc", "share_of_atoms": 0.25, "formation_energy_eV_per_atom": -1.068, "structure_is_by_analogy": true}, {"formula": "BaSe", "space_group": "Fm-3m", "share_of_atoms": 0.2, "formation_energy_eV_per_atom": -2.395, "structure_is_from": "the Materials Project"}, {"formula": "Ba2N", "space_group": "R-3m", "share_of_atoms": 0.15, "formation_energy_eV_per_atom": -0.637, "structure_is_from": "the Materials Project"}], "energy_above_that_mixture_meV_per_atom": 73}, "structure": {"cell": {"a": 7.481, "b": 8.516, "c": 13.305, "beta": 124.09}, "sites": [["Ba", "4e", 0.0937, 0.2082, 0.4349], ["Ba", "4e", 0.2341, 0.6696, 0.4358], ["Ba", "4e", 0.36, 0.0471, 0.229], ["As", "4e", 0.2026, 0.0973, 0.748], ["N", "2a", 0, 0, 0], ["Se", "2d", 0.5, 0, 0.5]], "relaxed_in": "r²SCAN+rVV10", "before_relaxation": {"source": "a calculated one from the Alexandria database", "space_group": "P2_1/c", "cell": {"a": 7.611, "b": 8.568, "c": 13.529, "beta": 123.49}, "sites": [["Ba", "4e", 0.0966, 0.2086, 0.4341], ["Ba", "4e", 0.2279, 0.6705, 0.4316], ["Ba", "4e", 0.3631, 0.0471, 0.2302], ["As", "4e", 0.2015, 0.0965, 0.7456], ["N", "2a", 0, 0, 0], ["Se", "2d", 0.5, 0, 0.5]]}}, "notes_on_the_results": {"notes": ["Through their 3 As, 1 N and 1 Se, Ba1 and Ba2 each share edges with 9 Ba, and corners with 13 Ba (Ba–N/As/Se–Ba 90 to 180°). Through its 2 As, 1 N and 1 Se, Ba3 shares edges with 6 Ba, and corners with 12 Ba (Ba–N/As/Se–Ba 88 to 180°).", "The formation energy is relative to bcc Ba, grey As, N₂ molecules and trigonal Se.", "DFT often gives a metal weak moments that the real one lacks, so this one's may not be real.", "It has no gap, as the valence and conduction bands overlap, by at least 0.31 eV."], "on_the_method": {"known_error": "On compounds with a large volume per atom in our tests, it missed measured formation enthalpies by 0.06 eV per atom and volumes by 1.7% on average. Its competing phases and elements may have used any of our builds. Put on one zero, their energies agreed within 0.13 meV per atom in nine of ten, but about one magnetic run in fifty ended in another state."}}, "run_times": {"relaxation_and_ground_state": ["The learned potential PET-MAD, first guess at the structure, which DFT may not use (20 atoms): 13 s on 4 vCPUs (Intel Xeon).", "r²SCAN+rVV10 single point, 9 runs (20 atoms): from 11 s (18 k-points, spin-polarised) to 3.3 min (72 k-points, spin-polarised, light settings) on 16 vCPUs (Intel Xeon), summing to 10 min.", "r²SCAN+rVV10 relaxation, 5 runs (20 atoms): from 49 s (60 k-points, 6 steps) to 99 s (140 k-points, spin-polarised, 2 steps) on 16 vCPUs (Intel Xeon), summing to 6.1 min.", "r²SCAN+rVV10 single point with band energies, 5 runs (20 atoms, 140 k-points, spin-polarised): from 58 s (bands at 17 k-points) to 3.6 min (bands at 119 k-points) on 16 vCPUs (Intel Xeon), summing to 8.6 min.", "Together these used 6.6 vCPU-hours."]}}